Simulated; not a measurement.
{"formula": "Ba8MgIn2", "space_group": "Immm", "property": "magnetic ground state among collinear orders", "method": {"name": "r²SCAN", "program": "dft", "known_error": "On metals with no moment on V to Ni or in an f shell in our tests, it told rightly whether a magnet has a net moment or is an antiferromagnet in 4 of 7, gave moments to 7 of 18 that have no magnetic order, and made weak magnets' moments several times too large. Its competing phases and elements may have used any of our builds. Put on one zero, their energies agreed within 0.13 meV per atom in nine of ten, but about one magnetic run in fifty ended in another state."}, "notes": ["The moments are spins alone, and a site's is that within a sphere whose radius is about 0.4 of its atom's shortest bond.", "A label such as Ba1 counts that element's sites, in the structure's order.", "The polarisation is averaged over about 0.1 eV."], "caution": "Some of these results are doubtful; see the notes after them.", "values": {"magnetic_order": "ferrimagnetic", "kind_of_order_is_decided_in_this_method": true, "net_moment_μB_per_formula_unit": 2.07, "magnetisation_T": 0.047, "site_moments_μB": {"Ba1": 0.08, "Ba2": 0.17, "Ba3": 0.07, "Mg": 0.12, "In": -0.13}, "spin_polarisation_at_fermi_level_percent": 45, "list_of_orders": [{"order": "parallel spins on Ba2 with In opposed", "energy_meV_per_magnetic_atom": 0}, {"order": "spins opposed in all of the Ba2–Ba2 pairs at 6.91 Å (0.1 μB on Ba)", "energy_meV_per_magnetic_atom": 8.0}, {"order": "no moments", "energy_meV_per_magnetic_atom": 32}]}, "structure": {"cell": {"a": 5.933, "b": 10.06, "c": 17.333}, "sites": [["Ba", "4g", 0, 0.326, 0], ["Ba", "4i", 0, 0, 0.1436], ["Ba", "8l", 0, 0.2136, 0.3405], ["Mg", "2b", 0, 0.5, 0.5], ["In", "4j", 0.5, 0, 0.3042]], "relaxed_in": "r²SCAN", "starting_structure": "a calculated one from the Alexandria database"}, "ground_state": {"method": "r²SCAN", "program": "dft", "energy_above_hull_meV_per_atom": 50}, "notes_on_the_results": {"notes": ["By their coarse meshes of k-points, the list's energies can be several meV off.", "Another structure of this formula, one from Alexandria in space group C2/m, lies 40 meV per atom below the crystal.", "Spins are parallel out to 3.87 Å, and opposed in all of the Ba2–In pairs at 4.07 Å and in none of the Ba2–Ba2 pairs at 4.98 Å. DFT often gives a metal weak moments that the real one lacks, so this one's may not be real.", "This is the lowest state found from nine collinear starts. The list's distances and energies, per magnetic atom, are from rougher runs with fewer k-points, on the structure relaxed from parallel spins. With the two compared states relaxed and with the full k-points, the best other state whose large spins aren't parallel lies 6.5 meV per magnetic atom higher. The atoms that count as magnetic here are 1/4 of the Ba, all of the Mg and all of the In."]}}